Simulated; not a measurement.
{"formula": "Sc7As3", "space_group": "P6_3mc", "property": "relaxed structure and formation energy", "method": {"name": "r²SCAN", "program": "dft", "known_error": "On compounds other than oxides and halides in our tests, it missed measured formation enthalpies by 0.06 eV per atom and volumes by 1.6% on average. Its competing phases and elements may have used any of our builds. Put on one zero, their energies agreed within 0.13 meV per atom in nine of ten, but about one magnetic run in fifty ended in another state."}, "notes": ["A learned potential took the relaxation's first steps, and DFT finished it. No distortion of lower symmetry was looked for, except any that an order of spins or orbitals brings, so the crystal may be unstable against one.", "The hull is built from a list of measured and predicted phases of these elements, in the same method. Most of those were relaxed by a learned potential and then loosely by DFT, which in a few left the potential's cell as it was.", "In our tests the cohesive energies of 22 transition metals missed by 0.4 eV per atom on average, and a compound carries its elements' errors in proportion.", "The states at the Fermi level are averaged over about 0.1 eV.", "A label such as Sc1 counts that element's sites, in the structure's order."], "caution": "Some of these results are doubtful; see the notes after them.", "values": {"formation_energy_eV_per_atom": -0.995, "energy_above_hull_meV_per_atom": 0, "cohesive_energy_eV_per_atom": 4.68, "band_gap_eV": 0.0, "states_at_fermi_level_per_eV_per_atom": 0.47, "unenhanced_sommerfeld_coefficient_mJ_per_K2_per_mol_of_atoms": 1.1, "density_g_per_cm3": 4.27, "volume_Å3_per_atom": 20.98, "magnetic_order": "ferromagnetic", "kind_of_order_is_decided_in_this_method": false, "net_moment_μB_per_formula_unit": 1.14, "dimensions_of_bonding": 3, "is_polar": true, "nearest_neighbours_Å": {"Sc–As": 2.7}, "neighbours": {"Sc1": "3 As at 2.79 Å and 9 Sc (3 at 3.19, 3 at 3.21 and 3 at 3.45 Å)", "Sc2": "4 As (2 at 2.70, 1 at 2.81 and 1 at 3.36 Å) and 11 Sc at 3.26 to 3.55 Å", "Sc3": "4 As (2 at 2.77 and 2 at 3.06 Å) and 10 Sc at 3.08 to 3.66 Å", "As": "9 Sc at 2.70 to 3.36 Å"}, "lowest_mixture_of_other_formulas": [{"formula": "Sc5As3", "space_group": "Pnma", "share_of_atoms": 0.8, "formation_energy_eV_per_atom": -1.244, "structure_is_from": "the Materials Project"}, {"formula": "Sc", "share_of_atoms": 0.2}], "energy_above_that_mixture_meV_per_atom": 0}, "measured": ["Measured on Sc7As3 (tetragonal, I4/mcm): density 4.31 g/cm³ (X-ray density, X-ray diffraction)."], "structure": {"cell": {"a": 9.162, "c": 5.772}, "sites": [["Sc", "2b", "1/3", "2/3", 0], ["Sc", "6c", 0.1242, 0.8758, 0.161], ["Sc", "6c", 0.4665, 0.5335, 0.4151], ["As", "6c", 0.1923, 0.8077, 0.7116]], "relaxed_in": "r²SCAN", "before_relaxation": {"source": "a guess, made by putting other elements into another crystal's structure, and relaxing or resizing it with learned potentials", "space_group": "P6_3mc", "cell": {"a": 9.174, "c": 5.766}, "sites": [["Sc", "2b", "1/3", "2/3", 0], ["Sc", "6c", 0.1232, 0.8768, 0.1663], ["Sc", "6c", 0.4644, 0.5356, 0.4243], ["As", "6c", 0.1919, 0.8081, 0.721]]}}, "notes_on_the_results": {"notes": ["Through its 3 As, Sc1 shares edges with 6 Sc, and corners with 12 Sc (Sc–As–Sc 76 to 145°). Through their 4 As, Sc2 and Sc3 each share edges with 8 Sc, and corners with 16 Sc (Sc–As–Sc 76 to 145°).", "The formation energy is relative to hcp Sc (ferromagnetic in r²SCAN, unlike the real metal; the moments lower that metal by about 40 meV per Sc atom) and black As (not its usual form).", "Another structure of this formula, one from the Materials Project in space group I4/mcm, lies 1 meV per atom below the crystal, which counts as a tie, and has nearly the same volume.", "The relaxed crystal is itself among the listed phases, one built by analogy with a form of Sc₇P₃.", "The magnetic order is undecided, since the lowest states are too close to rank with confidence. DFT often gives a metal weak moments that the real one lacks, so this one's may not be real."]}, "run_times": {"relaxation_and_ground_state": ["The learned potential PET-MAD, first guess at the structure, which DFT may not use (20 atoms): 12 s on 4 vCPUs (Intel Xeon).", "r²SCAN single point, 2 runs (20 atoms): 41 s (36 k-points, spin-polarised) and 44 s (175 k-points, light settings) on 4 vCPUs (AMD EPYC).", "r²SCAN single point, 14 runs (spin-polarised): from 21 s (20 atoms, 200 k-points, light settings) to 3.8 min (40 atoms, 100 k-points, light settings) on 16 vCPUs, summing to 17 min.", "r²SCAN relaxation (20 atoms, 112 k-points, spin-polarised, 6 steps): 72 s on 16 vCPUs (AMD EPYC).", "r²SCAN single point with band energies (20 atoms, 360 k-points, bands at 76 k-points, spin-polarised): 2.4 min on 16 vCPUs (Intel Xeon).", "Together these used 5.6 vCPU-hours."]}}